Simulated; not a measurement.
{"formula": "AlWReO8", "space_group": "P3m1", "property": "refractive index and optical absorption", "method": {"name": "r²SCAN+rVV10 by independent particles, moved to HSE06's gap, without excitons, local fields, phonons or spin–orbit coupling", "program": "dft", "known_error": "In our tests on 54 crystals with direct gaps over 1.2 eV, it missed the refractive index measured below the gap by 3% on average, while Abbe numbers were about a quarter too high, and absorption near the edge was often only half the measured."}, "notes": ["Local fields would lower the index and the absorption most for light polarised perpendicular to its layers. In our tests on four layered semiconductors, that index less the one within the layers was 0.2 to 0.6 too high, so a large birefringence may be half the real one, and a small one many times too small or of the wrong sign. If p, d or f levels of W and Re form a band edge, spin–orbit coupling mixes them, which can brighten a weak or forbidden transition, though not one that parity forbids.", "The onsets share the error of HSE06's gap. In our tests on 35 oxides of early transition metals to which it gave over 4 eV, HSE06's gap was always wider than the measured one, mostly an edge of absorption, by 1.0 eV on average.", "The remaining notes are on the crystal's structure and ground state.", "In a wide-gap oxide of Ti, V, Nb, Ta, Mo or W, the gap in r²SCAN+rVV10 is typically 0 to 15% below the measured edge of absorption, by our tests."], "values": {"refractive_index_at_long_wavelengths": 1.93, "electronic_permittivity": 3.71, "refractive_index_at_589_nm": 1.97, "refractive_index_at_589_nm_by_polarisation": {"across c": 1.95, "along c": 2.01}, "birefringence_at_long_wavelengths": 0.06, "birefringence_at_589_nm": 0.065, "abbe_number": 30, "onset_of_direct_absorption_at_1_per_μm_eV": 4.62, "onset_above_band_gap_eV": 0.06, "onset_of_direct_absorption_at_10_per_μm_eV": 5.01, "direct_absorption_at_589_nm_per_μm": 0, "efficiency_of_an_ideal_solar_cell_0.5_μm_thick_by_direct_absorption_percent": 0.0}, "structure": {"cell": {"a": 5.525, "c": 5.925}, "sites": [["Al", "1a", 0, 0, 0], ["W", "1b", "1/3", "2/3", 0.2673], ["Re", "1c", "2/3", "1/3", 0.7037], ["O", "1b", "1/3", "2/3", 0.5611], ["O", "1c", "2/3", "1/3", 0.4166], ["O", "3d", 0.1589, 0.8411, 0.1646], ["O", "3d", 0.8381, 0.1619, 0.7988]], "relaxed_in": "r²SCAN+rVV10", "starting_structure": "a calculated one, made by putting other elements into a structure from the Materials Project or the Crystallography Open Database and relaxing it with the learned potential PET-OMat"}, "ground_state": {"method": "r²SCAN+rVV10", "program": "dft", "energy_above_hull_meV_per_atom": 24, "magnetic_order": "none"}, "notes_on_the_results": {"notes": ["Every transition is moved up by 1.07 eV, which makes the least direct gap 4.62 eV, as in HSE06. The band gap in HSE06 is 4.56 eV, and without phonons nothing is absorbed between the two.", "The transition across r²SCAN+rVV10's least direct gap, at Γ, is weak: its Kane energy 2|p|²/m is 0.06 eV, as a mean over polarisations (0.06 across c and 0.05 along c). Several states lie at each end, and the Kane energy is summed over those at one end. The first transition at that point whose mean Kane energy is 1 eV or more lies 0.74 eV higher.", "The polarisations' onsets lie close together: their spread, from where one reaches 1 per μm to where all do, is 0.03 eV.", "Up to 12 eV, the mean ε₂, smoothed by 0.1 eV, has peaks of 5.1 at 6.7 eV, 5.1 at 8.8 eV, 3.8 at 9.5 eV and 4.0 at 10.5 eV."]}, "run_times": {"this_property": ["HSE06 single point with band energies (11 atoms, 48 k-points, bands at 1 k-point): 10 s on 16 vCPUs (Intel Xeon).", "r²SCAN+rVV10 single point with independent-particle optics (11 atoms, 5×5×5 k-mesh, 84 bands, k·p interpolation between the k-points): 48 s on 4 vCPUs (Intel Xeon).", "r²SCAN+rVV10 single point with independent-particle optics (11 atoms, 5×5×5 k-mesh, 1 k-point for the optics, 30 empty bands): 31 s on 4 vCPUs (Intel Xeon).", "Together these used 7.9 vCPU-minutes."]}}